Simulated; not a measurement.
{"formula": "Ba2CaAs2", "space_group": "P2_1/c", "property": "dielectric response", "method": {"name": "r²SCAN perturbation theory for the field, and r²SCAN+rVV10 finite displacements for the vibrations, at 0 K", "program": "dft", "known_error": "In our tests against measurements, in r²SCAN, electronic permittivities of main-group and closed-shell compounds were typically 4% too high (65 crystals), and static ones under 20 were 4% off (85, mostly measured at room temperature)."}, "notes": ["The indices and the reflectance, at normal incidence, hold well below the gap and above the vibrations, and the polarisability is by Clausius and Mossotti's relation. A single permittivity is a mean over directions, and the single index and the reflectance follow from the mean electronic permittivity. The principal indices are listed lowest first, and the birefringence is their spread.", "Tensors have x along a and y in the plane of a and b, and a Born tensor is that of the atom at its site's listed position, with a row for each direction of the field. An element's sites are numbered in the structure's order.", "The listed frequencies are harmonic, at Γ and transverse, with each degenerate set given once. Stability away from Γ wasn't calculated.", "The remaining notes are on the crystal's structure and ground state.", "The gap in r²SCAN+rVV10 is typically 20 to 30% too narrow, by our tests."], "structure": {"cell": {"a": 10.068, "b": 8.456, "c": 8.332, "beta": 97.47}, "sites": [["Ba", "4e", 0.0739, 0.2269, 0.0325], ["Ba", "4e", 0.3236, 0.6628, 0.9488], ["Ca", "4e", 0.376, 0.0947, 0.8499], ["As", "4e", 0.127, 0.563, 0.2397], ["As", "4e", 0.4034, 0.1077, 0.2012]], "relaxed_in": "r²SCAN+rVV10", "starting_structure": "a calculated one from the Alexandria database"}, "values": {"static_permittivity": 16.4, "electronic_permittivity": 7.15, "ionic_permittivity": 9.29, "refractive_index": 2.67, "principal_refractive_indices": [2.646, 2.676, 2.702], "birefringence": 0.056, "reflectance_below_the_gap": 0.208, "electronic_polarisability_Å3_per_formula_unit": 28.2, "static_permittivity_tensor": [[19.3, 0, 1.5], [0, 14.9, 0], [1.5, 0, 15.1]], "electronic_permittivity_tensor": [[7.23, 0, -0.13], [0, 7.16, 0], [-0.13, 0, 7.07]], "born_charges_e": [{"site": "Ba1", "mean": 2.32, "tensor": [[2.26, -0.1, 0.01], [-0.12, 2.4, 0.05], [-0.04, 0.1, 2.29]]}, {"site": "Ba2", "mean": 2.45, "tensor": [[2.46, -0.09, -0.18], [-0.18, 2.42, -0.14], [-0.12, -0.13, 2.47]]}, {"site": "Ca", "mean": 1.63, "tensor": [[1.7, 0.04, 0.11], [0.06, 1.57, 0], [0.02, -0.09, 1.62]]}, {"site": "As1", "mean": -3.25, "tensor": [[-3.36, 0.23, -0.07], [0.14, -3.24, 0.02], [0.03, -0.07, -3.16]]}, {"site": "As2", "mean": -3.14, "tensor": [[-3.07, 0.22, 0.15], [0.28, -3.14, -0.22], [0.11, 0.02, -3.22]]}], "infrared_active_frequencies_cm-1": [43, 45, 53, 55, 61, 62, 70, 73, 86, 89, 92, 93, 99, 107, 115, 121, 123, 124, 136, 144, 156, 208, 209, 219, 220, 233, 235], "permittivity_that_each_adds": [0.0, 1.26, 0.09, 0.0, 0.13, 0.17, 0.07, 1.18, 0.26, 0.32, 1.29, 0.19, 0.75, 0.61, 1.12, 0.17, 0.32, 0.0, 0.09, 0.14, 0.24, 0.0, 0.38, 0.05, 0.0, 0.19, 0.27], "other_optical_frequencies_cm-1": [37, 49, 53, 54, 56, 59, 70, 76, 80, 82, 83, 85, 89, 95, 105, 112, 113, 114, 120, 123, 124, 133, 144, 168, 193, 194, 231, 231, 236, 248], "highest_polar_longitudinal_frequency_cm-1": 251}, "ground_state": {"method": "r²SCAN+rVV10", "program": "dft", "energy_above_hull_meV_per_atom": 4, "magnetic_order": "none"}, "notes_on_the_results": {"notes": ["Of the 9.29 that the ions add to the mean permittivity, 1.29 comes from the vibration at 92 cm⁻¹ (kinetic energy 48% As and 44% Ba), 1.26 from that at 45 cm⁻¹ (77% Ba and 20% As) and 1.18 from that at 73 cm⁻¹ (68% Ba and 27% As). The polar vibrations' mean frequency, weighted by what each adds and taken over inverse squares, is 78 cm⁻¹.", "The lowest optical vibration's kinetic energy is 64% Ba and 32% As, and the highest one's 76% Ca and 24% As.", "The structure's symmetry forbids piezoelectricity."]}, "run_times": {"this_property": ["r²SCAN+rVV10 finite-difference Γ-point phonons with their ground state (20 atoms, 24 k-points): 2.2 min on 16 vCPUs (AMD EPYC).", "r²SCAN DFPT permittivity and Born charges with their ground state (20 atoms, 24 k-points, further k-points of its own for the field's response): 51 s on 16 vCPUs (Intel Xeon).", "Together these used 49 vCPU-minutes."]}}